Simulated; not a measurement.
{"formula": "C2H10F10N2Np2", "space_group": "C2/c", "property": "surface energy and band edges", "of": {"face": "(1 0 0)", "terminations": ["F, with 2 F at 0.14 Å beneath it as cut", "H, with F at 0.27 Å beneath it as cut"]}, "method": {"name": "r²SCAN+rVV10 on a slab", "program": "dft", "known_error": "Magnets with a gap are untested, and on ten faces of other crystals ionisation energies were on average 0.8 eV too low in r²SCAN and 0.4 eV off in HSE06, and up to 1.7 and 1.1 too low."}, "notes": ["The slab was started in the crystal's magnetic order, and no other was tried at the face.", "Its f electrons can settle in other orbitals than the crystal's, which isn't checked directly. In our tests that moved a metal's surface energy by about 0.1 J/m², and made an oxide's far too high.", "The band edges are the crystal's own, and leave out the face's states in the gap, which either side may hold.", "Layers, chains or molecules can stay where the learned potential left them, with forces under the limit, so the outer atoms' moves are unsure.", "The moments are sizes, for each element's outermost atoms, however deep those lie. Each is within a sphere whose radius is about 0.4 of its atom's shortest bond, so a change in that bond at the face changes the value by that alone.", "The slab's two sides differ, so its energy and stress are their means, and any pair of numbers is in the order of the terminations.", "The slab's atoms weren't shaken in DFT, so any distortion that orders the orbitals at the face may have been missed. In our tests with a U on six faces whose ions have a choice of orbitals, shaking lowered two surface energies, by 12 and 23%.", "The slab is bare and stoichiometric. A learned potential (PET-OMat) chose its cut and starting positions, from which r²SCAN+rVV10 relaxed it, with its middle held. A reconstruction may have been missed.", "The remaining notes are on the crystal's structure and ground state.", "A partly filled 5f shell has several states in r²SCAN, and a calculation can end in one that is up to 0.1 eV per atom above the lowest, with another gap and another ranking of the magnetic orders.", "The ground state's moments on neptunium are the spins alone, without the orbital moments that spin–orbit coupling brings. The real moments on neptunium, and their order, may be quite different, or they may vanish.", "r²SCAN puts the filled 5f levels of neptunium too high and the empty ones too low, so the real gap may be much wider than r²SCAN's, as it was by 1.5 to 2 eV in our tests of three dioxides.", "With spin–orbit coupling a gap in r²SCAN+rVV10 is usually too narrow, so it needn't be nearer the real one than the gap without.", "r²SCAN+rVV10 can choose the wrong magnetic order, or give one to a crystal that really has none."], "caution": "The crystal's structure or ground state is in some doubt; see the notes after the results.", "values": {"mean_surface_energy_J_per_m2": 0.6, "ionisation_energy_eV": [6.76, 5.15], "electron_affinity_eV": [5.31, 3.7], "empty_surface_states_below_conduction_bottom_eV": 0.18, "mean_tensile_surface_stress_averaged_over_directions_N_per_m": 0.8, "outer_atoms_move_out_from_slab_middle_A": [{"F": -0.09}, {"H": 0.0}], "moment_within_spheres_of_topmost_atoms_μB": [{"Np": 2.6}, {"Np": 2.58}], "their_moment_within_spheres_in_the_crystal_μB": [{"Np": 2.6}, {"Np": 2.6}]}, "structure": {"cell": {"a": 15.838, "b": 6.964, "c": 8.74, "beta": 89.89}, "sites": [["N", "8f", 0.0444, 0.2482, 0.4868], ["H", "8f", -0.0011, 0.31, 0.4167], ["H", "8f", 0.0438, 0.1119, 0.8725], ["H", "8f", 0.0617, 0.0158, 0.634], ["H", "8f", 0.0614, 0.3489, 0.5672], ["H", "8f", 0.0972, 0.2177, 0.4223], ["Np", "8f", 0.2197, 0.4157, 0.1674], ["C", "8f", 0.0118, 0.0721, 0.561], ["F", "8f", 0.08, 0.4259, 0.1691], ["F", "8f", 0.1689, 0.1168, 0.2893], ["F", "8f", 0.1757, 0.1787, 0.9977], ["F", "8f", 0.18, 0.2717, 0.7047], ["F", "8f", 0.1976, 0.4515, 0.4279]], "relaxed_in": "r²SCAN+rVV10", "starting_structure": "a measured one from the Crystallography Open Database", "slab": {"atoms": 156, "thickness_A": 23.8, "surface_cell": {"a": 6.96, "b": 8.74, "gamma": 90.0}}}, "ground_state": {"method": "r²SCAN+rVV10", "program": "dft", "energy_above_hull_meV_per_atom": 31, "magnetic_order": "ferromagnetic", "kind_of_order_is_decided_in_this_method": false}, "notes_on_the_results": {"notes": ["A calculation of the band edges in HSE06 failed.", "The cut breaks 3.3 Np–F (2.21 Å) bonds per nm², besides 6.6 H–F (1.77 to 2.28 Å) contacts, for the two new faces together.", "The values leave out spin–orbit coupling, which takes the crystal's gap from 1.45 to 1.29 eV, and can move both band edges.", "The remaining notes are on the crystal's structure and ground state.", "The magnetic order is undecided, since the lowest states are too close to rank with confidence."]}, "run_times": {"this_property": ["The learned potential PET-OMat, first guess at the structure, which DFT may not use (52 atoms): 16 s on 4 vCPUs (AMD EPYC).", "The learned potential PET-OMat, screening and relaxations of candidate slabs, 8 runs: from 10 s (at most 96 atoms) to 41 min (at most 200 atoms, 13 faces) on 16 vCPUs (AMD EPYC), summing to 62 min.", "r²SCAN+rVV10 relaxation in a fixed cell, 6 runs (spin-polarised, cell with vacuum): from 38 min (156 atoms, 6 k-points, 5 steps) to 3.4 h (156 atoms, 3 k-points, 17 steps) on 16 vCPUs (Intel Xeon), summing to 12 h.", "r²SCAN+rVV10 single point, 12 runs (spin-polarised): from 39 s (52 atoms, 3×3×3 k-mesh) to 78 min (156 atoms, 16 k-points, cell with vacuum) on 16 vCPUs, summing to 3.2 h.", "r²SCAN+rVV10 single point, 7 runs (spin-polarised, cell with vacuum): from 16 min (104 atoms, 4 k-points) to 7.2 h (156 atoms, 56 k-points) on 32 vCPUs (Intel Xeon), summing to 16 h.", "r²SCAN+rVV10 single point with band energies (260 atoms, 6 k-points, bands at 10 k-points, spin-polarised, cell with vacuum): 87 min on 32 vCPUs (Intel Xeon).", "r²SCAN+rVV10 single point with band energies, 3 runs (spin-polarised): from 81 s (52 atoms, 18 k-points, bands at 1 k-point) to 2.2 h (156 atoms, 16 k-points, bands at 20 k-points, cell with vacuum) on 16 vCPUs (Intel Xeon), summing to 3.1 h.", "HSE06 single point with band energies, 2 runs (52 atoms, 18 k-points, bands at 1 k-point, spin-polarised): 8.7 to 19 min each on 16 vCPUs.", "PBEsol+U single point, 2 runs (52 atoms, 9 k-points, spin-polarised): 43 to 66 s each on 4 vCPUs (AMD EPYC).", "PBEsol+U search for the lowest filling of the orbitals (52 atoms, 9 k-points, spin-polarised, light settings): 3.5 min on 4 vCPUs (AMD EPYC).", "HSE06 single point, with its SCF unconverged, 3 runs (spin-polarised, cell with vacuum): from 21 min (104 atoms, 4 k-points) to 69 min (156 atoms, 2 k-points) on 32 vCPUs (Intel Xeon), summing to 2.2 h.", "r²SCAN+rVV10 single point, with its SCF unconverged, 2 runs (156 atoms, 9 k-points, spin-polarised, cell with vacuum): 37 to 93 min each on 16 vCPUs.", "HSE06 single point, unfinished (104 atoms, 4 k-points, spin-polarised, cell with vacuum): 5.0 h on 32 vCPUs (Intel Xeon).", "HSE06 single point, unfinished (104 atoms, 4 k-points, spin-polarised, cell with vacuum): 15 h on 16 vCPUs (Intel Xeon).", "Together these used 1386 vCPU-hours.", "These runs were for 5 cuts of its faces together."]}}